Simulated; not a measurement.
{"formula": "Ti2GaGe", "space_group": "P2_1/m", "property": "relaxed structure and formation energy", "method": {"name": "r²SCAN", "program": "dft", "known_error": "On alloys and other crystals with few anions or none in our tests, it missed measured formation enthalpies by 0.05 eV per atom and volumes by 1.5% on average. Its competing phases and elements may have used any of our builds. Put on one zero, their energies agreed within 0.13 meV per atom in nine of ten, but about one magnetic run in fifty ended in another state."}, "notes": ["A learned potential took the relaxation's first steps, and DFT finished it. No distortion of lower symmetry was looked for, except any that an order of spins or orbitals brings, so the crystal may be unstable against one.", "The hull is built from a list of measured and predicted phases of these elements, in the same method. Most of those were relaxed by a learned potential and then loosely by DFT, which in a few left the potential's cell as it was.", "In our tests the cohesive energies of 22 transition metals missed by 0.4 eV per atom on average, and a compound carries its elements' errors in proportion.", "The states at the Fermi level are averaged over about 0.1 eV.", "A label such as Ti1 counts that element's sites, in the structure's order.", "The formation energy is relative to ω-Ti (lower in r²SCAN than its usual form), α-Ga and diamond Ge.", "Our list of phases has no other structure of this formula, so none was compared."], "values": {"formation_energy_eV_per_atom": -0.606, "energy_above_hull_meV_per_atom": 41, "cohesive_energy_eV_per_atom": 4.63, "band_gap_eV": 0.0, "states_at_fermi_level_per_eV_per_atom": 0.49, "unenhanced_sommerfeld_coefficient_mJ_per_K2_per_mol_of_atoms": 1.16, "density_g_per_cm3": 6.13, "volume_Å3_per_atom": 16.12, "magnetic_order": "none", "dimensions_of_bonding": 3, "is_polar": false, "nearest_neighbours_Å": {"Ga–Ge": 2.54, "Ti–Ga": 2.59, "Ti–Ge": 2.61}, "neighbours": {"Ti1": "4 Ga (1 at 2.59, 2 at 2.65 and 1 at 2.85 Å), 3 Ge (2 at 2.63 and 1 at 2.83 Å) and 6 Ti (2 at 3.17, 2 at 3.38 and 2 at 3.43 Å)", "Ti2": "4 Ge (1 at 2.61, 2 at 2.62 and 1 at 2.85 Å), 3 Ga (2 at 2.64 and 1 at 2.87 Å) and 6 Ti (2 at 3.23, 2 at 3.33 and 2 at 3.38 Å)", "Ga": "2 Ge at 2.54 Å and 7 Ti at 2.59 to 2.87 Å", "Ge": "2 Ga at 2.54 Å and 7 Ti at 2.61 to 2.85 Å"}, "shortest_distances_of_other_pairs_Å": {"Ga–Ga": 3.68, "Ge–Ge": 3.68}, "lowest_mixture_of_other_formulas": [{"formula": "Ti5Ge3", "space_group": "P6_3/mcm", "share_of_atoms": 0.4, "formation_energy_eV_per_atom": -0.75, "structure_is_from": "the Materials Project"}, {"formula": "TiGa2", "space_group": "I4_1/amd", "share_of_atoms": 0.375, "formation_energy_eV_per_atom": -0.483, "structure_is_from": "the Materials Project"}, {"formula": "Ti5Ge4", "space_group": "Pnma", "share_of_atoms": 0.225, "formation_energy_eV_per_atom": -0.737, "structure_is_from": "the Materials Project"}], "energy_above_that_mixture_meV_per_atom": 41}, "structure": {"cell": {"a": 5.119, "b": 3.68, "c": 7.283, "beta": 110}, "sites": [["Ti", "2e", 0.1988, 0.25, 0.429], ["Ti", "2e", 0.7116, 0.25, 0.9334], ["Ga", "2e", 0.6073, 0.25, 0.2965], ["Ge", "2e", 0.1195, 0.25, 0.7956]], "relaxed_in": "r²SCAN", "before_relaxation": {"source": "a calculated one from the Alexandria database", "space_group": "P2_1/m", "cell": {"a": 5.151, "b": 3.714, "c": 7.309, "beta": 110.35}, "sites": [["Ti", "2e", 0.1983, 0.25, 0.4287], ["Ti", "2e", 0.7139, 0.25, 0.9335], ["Ga", "2e", 0.6059, 0.25, 0.2968], ["Ge", "2e", 0.1202, 0.25, 0.7956]]}}, "notes_on_the_results": {"notes": ["No lower state came from starting with parallel or opposed spins."]}, "run_times": {"relaxation_and_ground_state": ["The learned potential PET-MAD, first guess at the structure, which DFT may not use (8 atoms): 11 s on 4 vCPUs (AMD EPYC).", "r²SCAN single point, 9 runs (8 atoms): from 11 s (240 k-points, light settings) to 32 s (240 k-points, spin-polarised, light settings) on 4 vCPUs (AMD EPYC), summing to 2.9 min.", "r²SCAN single point, 3 runs: from 8 s (8 atoms, 672 k-points) to 9 s (16 atoms, 120 k-points, spin-polarised, light settings) on 16 vCPUs (AMD EPYC), summing to 26 s.", "r²SCAN relaxation (8 atoms, 288 k-points, 6 steps): 12 s on 16 vCPUs (AMD EPYC).", "r²SCAN single point with band energies (8 atoms, 336 k-points, bands at 481 k-points): 12 s on 16 vCPUs (AMD EPYC).", "Together these used 26 vCPU-minutes."]}}